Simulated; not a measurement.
{"property": "adsorption energy", "adsorbate": "ZrCp(NMe2)3", "adsorbate_name": "(cyclopentadienyl)tris(dimethylamido)zirconium", "adsorbate_formula": "C11H23N3Zr", "surface": "bare anatase TiO₂(101)", "series": ["Adsorption of compounds of Zr on bare anatase TiO₂(101), changing the ligands", "Adsorption of ZrCp(NMe2)3 on bare oxides, changing the oxide"], "definition": "The energy of the slab with one adsorbate, less those of the relaxed clean slab and the free adsorbate, so that a negative one means binding. It has no zero-point, thermal or spin–orbit term.", "method": "Plane-wave PAW DFT, with a dipole correction and Gaussian smearing of 0.01 eV, extrapolated to none. r²SCAN+rVV10 relaxed the slabs at a cutoff of 570 eV with the Γ point. rev-vdW-DF2, RPBE-D3, HSE06-D3 and ωB97M-V are self-consistent single points on those structures, at 510 eV (570 for ωB97M-V). D3 is the dftd3 library's, with zero damping for RPBE and Becke–Johnson damping for HSE06. The free adsorbate is in a box, at Γ, relaxed from a conformer that the learned potential OrbMol chose. The DFT code's cutoffs are the middle of a smooth edge, and its single points have its search for lower electronic states. The slab's runs have no spin, and that with the adsorbate was tested for a magnetic state.", "slab": "The slab was cut from the bulk crystal, with 4 corrugated layers, of which the lowest is held. Its back is bare and relaxed. Its pattern was then repeated in a wider cell. Its cell has 160 O and 80 Ti, and one adsorbate on one side, which is 0.52 per nm².", "search": "The learned potential PET-MAD with D3 and another learned potential proposed poses from 240 starts and 48 further moves. DFT took a few steps in 14 trials, and went on to relax 4. The search was for the whole molecule, and didn't look for its reactions, whose products may lie much lower. A further search with PET-MAD, from 80 more starts, let the molecule's ligands slip on its metal, and DFT's trials include its best whole poses. Starts were put in contact, so a barrier may lie between the gas and a structure here.", "known_errors": "Against 25 measured energies of small molecules on bare MgO, TiO₂ and ZnO, r²SCAN+rVV10 passed our check. It missed them by 0.12 eV on average (20% of their mean), always binding too strongly, and changes between like cases by 0.08 eV (23%). The other methods' errors in the energies were 9% in rev-vdW-DF2, 17% in RPBE-D3, 24% in HSE06-D3 and 19% in ωB97M-V. None of those adsorbates had Zr, so this case counts as unchecked. In 76 adsorptions of molecules on silicon and, less often, its oxide and nitride, mostly weak ones, the mean differences from our values corrected to CCSD(T) were 8% (0.05 eV) for r²SCAN+rVV10, 10% for rev-vdW-DF2, 12% for ωB97M-V, 15% for RPBE-D3 and 17% for HSE06-D3. In 70 random cases, two searches that were at least as thorough as this one differed by over 0.05 eV in five (by up to 1.2 eV, or about 50%), and in a sixth only one of them found a minimum with the molecule whole. So a lower structure is missed in a few per cent or more. In 25 cases, 1.3 to 2 times the area moved the energy by 0.02 eV on average (1%), and 0.19 at most. In 27 cases on nine crystalline faces, a slab half as thick again moved it by 0.01 eV on average (1%) and 0.08 at most, but on rutile TiO₂(110) the thickness moved it by up to 0.3 eV (12%).", "adsorption_energy_eV": {"r²SCAN+rVV10": -1.8, "rev-vdW-DF2": -1.24, "RPBE-D3": -1.23, "HSE06-D3": -1.94, "ωB97M-V": -1.92}, "agreement": "The 5 functionals agree on the sign. They span 0.71 eV, or 39% of r²SCAN+rVV10's value.", "log10_of_the_desorption_rate_per_s": {"about": "Only an estimate, which takes the binding energy for the barrier. Its prefactor of 1e16 per second is assumed, and could be off by two or three powers of ten. Each 0.1 eV of error in the energy is about another, and r²SCAN+rVV10 mostly binds too strongly, so the true rate is probably higher, and may lie outside the range. A reaction may come first.", "150 °C": {"r²SCAN+rVV10": -5, "range_over_the_functionals": [-7, 1]}, "300 °C": {"r²SCAN+rVV10": 0, "range_over_the_functionals": [-1, 5]}}, "in_r²SCAN+rVV10": {"geometry": {"about": "A bond here is a distance within 0.4 Å of the sum of two covalent radii, or 0.3 Å with H.", "binding": "2 of its N are each bonded to 1 Ti of the surface; its Zr is bonded to 3 O of the surface.", "bonds_to_the_surface": {"adsorbate N (which had bonds to 2 C and 1 Zr) to surface Ti (which had bonds to 5 O)": {"ang": [2.08, 2.11], "bond_index_ICOBI": [0.63, 0.59]}, "adsorbate Zr (which had bonds to 5 C and 3 N) to surface O (which had bonds to 2 Ti)": {"ang": [2.35, 2.38], "bond_index_ICOBI": [0.35, 0.3]}, "adsorbate Zr (which had bonds to 5 C and 3 N) to surface O (which had bonds to 3 Ti)": {"ang": [2.72], "bond_index_ICOBI": [0.15]}}, "height_of_its_lowest_N_over_the_outermost_O_ang": 1.46, "its_most_changed_bonds_free_and_adsorbed_ang": {"Zr–N": [[2.061, 2.396], [2.061, 2.384], [2.073, 2.166]], "Zr–C": [[2.567, 2.65], [2.536, 2.587], [2.588, 2.552], [2.585, 2.619]], "C–N": [[1.442, 1.471], [1.446, 1.473], [1.456, 1.482], [1.446, 1.468]]}, "largest_move_in_the_slab_but_for_H_ang": {"O": 0.49}, "shortest_distance_to_its_periodic_images_ang": 6.71}, "parts_of_the_energy_eV": {"straining_the_slab": 1.87, "straining_the_adsorbate": 3.16, "joining_the_two_in_those_shapes": -6.83}, "rVV10's_term_within_the_whole_eV": -1.11, "bader_charges_e": {"net_on_the_adsorbate's_atoms": 0.47, "at_its_closest_bonds_before_and_after": {"adsorbate N (which had bonds to 2 C and 1 Zr)": [-1.24, -1.19], "surface Ti (which had bonds to 5 O)": [2.3, 2.29], "surface O (which had bonds to 2 Ti)": [-1.04, -1.17], "adsorbate Zr (which had bonds to 5 C and 3 N)": [2.31, 2.42]}}, "dipole_of_the_free_adsorbate_debye": 0.41, "shift_of_the_vacuum_level_on_adsorption_eV": -0.63, "other_relaxed_structures": [{"binding": "1 of its N is bonded to 1 Ti of the surface; its Zr is bonded to 1 O of the surface.", "closest_bonds": ["adsorbate N (which had bonds to 2 C and 1 Zr) to surface Ti (which had bonds to 5 O), 2.12 Å", "adsorbate Zr (which had bonds to 5 C and 3 N) to surface O (which had bonds to 2 Ti), 2.36 Å"], "energy_from_the_same_zero_eV": -1.71}, {"binding": "2 of its N are each bonded to 1 Ti of the surface.", "closest_bonds": ["adsorbate N (which had bonds to 2 C and 1 Zr) to surface Ti (which had bonds to 5 O), 2.35 Å", "adsorbate N (which had bonds to 2 C and 1 Zr) to surface Ti (which had bonds to 5 O), 2.38 Å"], "energy_from_the_same_zero_eV": -1.62}], "structure": {"about": "In Å, from the slab's nearest atom, with z along the outward normal.", "cell_ang": [[15.273, 0.0, 0.0], [-6.36, 12.664, 0.0], [0.0, 0.0, 37.0]], "adsorbate": ["Zr 2.15 -0.45 2.40", "C 2.64 1.74 3.62", "C 3.62 1.71 2.58", "C 4.51 0.67 2.85", "C 4.09 0.03 4.04", "C 2.97 0.73 4.54", "H 1.83 2.45 3.71", "H 3.61 2.41 1.77", "H 5.35 0.38 2.24", "H 4.59 -0.80 4.52", "H 2.45 0.52 5.45", "C -1.15 -1.04 2.36", "N -0.16 0.03 2.07", "C -0.58 1.35 2.56", "H -0.70 -1.83 2.95", "H -2.03 -0.64 2.87", "H -1.51 -1.51 1.44", "H -1.65 1.50 2.38", "H -0.04 2.14 2.04", "H -0.41 1.47 3.63", "C 0.18 -0.84 4.98", "N 1.25 -1.36 4.15", "C 2.07 -2.13 5.07", "H -0.39 -1.66 5.45", "H 0.58 -0.24 5.82", "H -0.52 -0.22 4.45", "H 2.39 -1.53 5.93", "H 1.50 -2.98 5.48", "H 2.96 -2.53 4.60", "C 1.95 -3.80 2.46", "N 2.88 -2.72 2.09", "C 4.23 -3.05 2.54", "H 1.93 -3.95 3.54", "H 2.26 -4.74 2.01", "H 0.94 -3.57 2.13", "H 4.34 -2.98 3.62", "H 4.48 -4.08 2.26", "H 4.97 -2.39 2.08"], "nearest_atoms_of_the_slab": ["Ti 0.00 0.00 0.00", "Ti 2.83 -2.56 -0.01", "O 3.20 3.49 -0.07", "O 1.93 -6.38 0.57", "O -1.19 -1.36 -0.85", "O 1.58 1.02 0.67", "O -3.69 -1.28 0.56", "O 3.69 -0.91 0.64", "O 3.96 -4.16 -0.08", "O -0.92 -3.81 0.59", "O 5.97 0.96 -0.03", "Ti 4.94 2.60 -0.29", "O -1.71 0.95 -0.06", "O 1.08 -1.64 0.20", "O -1.70 3.76 0.62", "O 6.75 -3.88 0.62", "Ti -2.91 -0.40 -0.87", "Ti 5.69 -5.06 -0.28", "O 1.58 -3.89 -0.78", "O 6.00 3.80 0.60", "O 3.68 1.22 -0.98", "Ti 2.73 -5.50 -0.86", "Ti -0.10 -2.95 -0.82", "Ti 1.97 2.05 -0.80", "Ti -2.77 2.59 -0.28", "O 0.78 3.60 -0.66", "Ti 4.68 -0.40 -0.81", "O 6.35 -1.43 -0.67"]}}, "orbital_levels_from_the_vacuum_eV": {"about": "A thin slab's edges differ from a thick crystal's, and may be those of either face. An empty level within 1.2 eV of the vacuum is left out.", "r²SCAN+rVV10": {"clean_slab_over_the_whole_zone": {"highest_filled": -7.74, "lowest_empty": -5.0}, "free_adsorbate": {"highest_filled": -4.51}, "with_the_adsorbate_on_the_mesh": {"highest_filled": -4.68, "lowest_empty": -4.36, "shares_of_those_on_the_adsorbate": [0.97, 0.0]}}, "HSE06": {"clean_slab_over_the_whole_zone": {"highest_filled": -8.47, "lowest_empty": -4.59}, "free_adsorbate": {"highest_filled": -5.11}, "with_the_adsorbate_on_the_mesh": {"highest_filled": -5.17, "lowest_empty": -4.01, "shares_of_those_on_the_adsorbate": [0.98, 0.0]}}}, "runs_below": "They are those on the slab with its adsorbate, and any that ran out of memory. The references' had like inputs, and are left out with their warnings. The first steps were stopped after six on purpose, which the DFT code can call a failure.", "run_times": ["run in the DFT code that needed more memory, 10 runs: 65 to 563 s each on 8 vCPUs (AMD EPYC).", "relaxations with a learned potential, and not DFT (278 atoms): 66 s on one shared H100.", "search for poses with the learned potential PET-MAD-S 1.6.0 and D3, 2 runs (278 atoms): 5,212 to 5,377 s each on 16 vCPUs (AMD EPYC).", "r²SCAN+rVV10 first steps from several poses in the DFT code, 4 runs (278 atoms): 605 to 1,183 s each on 16 vCPUs (AMD EPYC).", "r²SCAN+rVV10 relaxation, 4 runs (278 atoms): 322 to 738 s each on 16 vCPUs (AMD EPYC).", "run in the DFT code that needed more memory: 472 s on 16 vCPUs (AMD EPYC).", "r²SCAN+rVV10 single point (278 atoms): 445 s on 32 vCPUs (Intel Xeon).", "r²SCAN+rVV10 single point, 2 runs (278 atoms): 561 to 617 s each on 16 vCPUs (AMD EPYC).", "rev-vdW-DF2 and RPBE single points (278 atoms): 283 s on 8 vCPUs (AMD EPYC).", "HSE06 single point (278 atoms): 43 s on one H200.", "ωB97M-V single point (278 atoms): 88 s on one H200."]}